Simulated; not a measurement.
{"formula": "MnFe(PO4)2", "space_group": "Pmn2_1", "property": "surface energy and band edges", "of": {"face": "(2 1 0)", "termination": "O (out of Fe2O2), with O (out of PO3) at 0.52 Å, PO (out of PO3) at 0.99 Å, MnO at 1.45 Å, 2 O (out of PO3) at 1.90 Å, PO2 (out of PO3) at 2.36 Å, Fe2O (out of Fe2O2) at 2.80 Å and PO3 at 3.25 Å beneath it as cut"}, "method": {"name": "r²SCAN+U (U = 1.7 eV on Mn and 2.5 eV on Fe) on a slab", "program": "dft"}, "notes": ["The cut isn't flat, but goes round some atoms.", "The cut breaks 6.1 Fe–O (1.91 to 2.08 Å) and 4.1 Mn–O (1.98 Å) bonds per nm², for the two new faces together.", "In the slab, the orbitals that have a U started from the crystal's own filling. The free atoms were slightly shaken. The outer ions' other fillings weren't searched, and one may lie lower.", "The slab is bare and stoichiometric. A learned potential (PET-OMat) chose its cut and starting positions, from which r²SCAN+U relaxed it, with its middle held.", "The remaining notes are on the crystal's structure and ground state.", "In our tests on oxides, the gap in r²SCAN with a U missed measured ones by 0.5 eV on average, and was about as often too wide as too narrow.", "r²SCAN+U can choose the wrong magnetic order, or give one to a crystal that really has none."], "structure": {"cell": {"a": 5.898, "b": 9.765, "c": 4.81}, "sites": [["Mn", "2a", 0, 0.0354, 0], ["Fe", "2a", 0, 0.5249, 0.377], ["P", "2a", 0, 0.3446, 0.8255], ["P", "2a", 0, 0.8487, 0.5205], ["O", "2a", 0, 0.1914, 0.7655], ["O", "2a", 0, 0.3688, 0.136], ["O", "2a", 0, 0.6951, 0.5708], ["O", "2a", 0, 0.8735, 0.2061], ["O", "4b", 0.2021, 0.4189, 0.6777], ["O", "4b", 0.2035, 0.9185, 0.6665]], "relaxed_in": "r²SCAN+U (U = 1.7 eV on Mn and 2.5 eV on Fe)", "starting_structure": "a calculated one from the Alexandria database", "slab": {"atoms": 96, "thickness_A": 11.3, "surface_cell": {"a": 4.81, "b": 20.4, "gamma": 90.0}}}, "values": {"surface_energy_J_per_m2": null, "ionisation_energy_eV": null, "electron_affinity_eV": null}, "ground_state": {"method": "r²SCAN+U", "program": "dft", "energy_above_hull_meV_per_atom": 11, "magnetic_order": "antiferromagnetic"}, "notes_on_the_results": {"notes": ["The slab, or the cell that it's set against, may not have kept the crystal's state of spins and orbitals, since the slab has under a quarter of that cell's gap. More than 3.5 Å below the face, neighbouring atoms move 0.6 Å against each other as the slab relaxes, so it may no longer be a piece of this crystal. So its figures are unreliable, and none is given as a value."], "on_the_method": {"known_error": "None applies, since it gives no value."}}, "run_times": {"this_property": ["The learned potential PET-OMat, first guess at the structure, which DFT may not use (24 atoms): 10 s on 4 vCPUs (AMD EPYC).", "The learned potential PET-OMat, screening and relaxations of candidate slabs, 4 runs: from 2.6 min (at most 96 atoms, 1 face) to 14 min (at most 96 atoms, 12 faces) on 16 vCPUs (AMD EPYC), summing to 25 min.", "r²SCAN+U relaxation in a fixed cell, 8 runs (spin-polarised): from 31 s (24 atoms, 45 k-points, 6 steps) to 7.9 min (96 atoms, 4 k-points, cell with vacuum, 10 steps) on 16 vCPUs (AMD EPYC), summing to 23 min.", "r²SCAN+U single point, 10 runs (spin-polarised): from 12 s (24 atoms, 45 k-points) to 12 min (96 atoms, 36 k-points, cell with vacuum) on 16 vCPUs (AMD EPYC), summing to 22 min.", "r²SCAN+U single point with band energies (72 atoms, 15 k-points, bands at 22 k-points, spin-polarised, cell with vacuum): 2.5 min on 16 vCPUs (AMD EPYC).", "r²SCAN+U single point with band energies (24 atoms, 32 k-points, bands at 1 k-point, spin-polarised): 35 s on 4 vCPUs (AMD EPYC).", "HSE06 single point with band energies (24 atoms, 32 k-points, bands at 1 k-point, spin-polarised): 80 s on 16 vCPUs (AMD EPYC).", "HSE06 single point (48 atoms, 6 k-points, spin-polarised, cell with vacuum): 43 min on 16 vCPUs (AMD EPYC).", "Together these used 31 vCPU-hours.", "These runs were for 3 cuts of its faces together."]}}